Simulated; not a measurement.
{"formula": "ScV6Ge6", "space_group": "P6/mmm", "property": "plasma frequency and Fermi velocity", "method": {"name": "r²SCAN", "program": "The DFT code and BoltzTraP2 26.3.1", "known_error": "In our tests on 28 metals, its plasma frequencies missed the measured ones by 13% in the median and were mostly too high, most of all in the magnets Fe and FeSn, at 1.7 and 2.6 times the measured."}, "notes": ["BoltzTraP2 interpolated the bands from 585 irreducible k-points. The sums over the Fermi surface are at 300 K, without spin–orbit coupling. The plasma frequency is Drude's, unscreened. All electrons are taken to have one mean free path λ, which isn't calculated. Correlations that make electrons heavier are left out."], "structure": {"cell": {"a": 5.167, "c": 8.423}, "sites": [["Sc", "1a", 0, 0, 0], ["V", "6i", 0.5, 0, 0.2501], ["Ge", "2c", "1/3", "2/3", 0], ["Ge", "2d", "1/3", "2/3", 0.5], ["Ge", "2e", 0, 0, 0.3271]], "relaxed_in": "r²SCAN", "starting_structure": "a calculated one, made by putting other elements into a structure from the Materials Project or the Crystallography Open Database and relaxing it with the learned potential PET-OMat"}, "values": {"plasma_frequency_eV": 2.31, "rms_fermi_velocity_1e5_m_per_s": 3.78, "resistivity_times_mean_free_path_1e-16_ohm_m2": 36.5, "lowest_plasma_frequency_eV": 2.01, "highest_plasma_frequency_eV": 2.45, "resistivity_times_mean_free_path_along_best_axis_1e-16_ohm_m2": 33.0, "resistivity_times_mean_free_path_along_worst_axis_1e-16_ohm_m2": 46.0}, "ground_state": {"method": "r²SCAN", "program": "dft", "energy_above_hull_meV_per_atom": 1, "magnetic_order": "none"}, "notes_on_the_results": {"notes": ["The plasma frequency is 2.45 eV in the ab plane and 2.01 along c, with a root mean square of 2.31. On their own k-mesh, these sums have 0.21 states per eV and atom at the Fermi level.", "The resistivity times λ is 33.0 × 10⁻¹⁶ Ω m² in the ab plane and 46.0 along c, with a harmonic mean of 36.5."]}, "run_times": {"this_property": ["r²SCAN single point with band energies (13 atoms, 320 k-points, bands at 48 k-points): 21 s on 4 vCPUs (AMD EPYC).", "r²SCAN single point with band energies, 6 runs (13 atoms, 320 k-points): from 14 s (bands at 222 k-points) to 23 s (bands at 320 k-points) on 16 vCPUs (AMD EPYC), summing to 1.9 min.", "BoltzTraP2, band interpolation and Boltzmann transport, 4 runs (13 atoms, 8 bands): from 2 s (48 irreducible k-points) to 4 s (585 irreducible k-points) on 4 vCPUs (AMD EPYC), summing to 12 s.", "Together these used 32 vCPU-minutes."]}}